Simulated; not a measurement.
{"formula": "CaZrTeO6", "space_group": "P-31c", "property": "surface energy and band edges", "of": {"face": "(0 0 0 1)", "termination": "half a plane of Ca, with 3 O at 1.38 Å beneath it as cut"}, "method": {"name": "r²SCAN on a slab, with HSE06 for the band edges that are marked so", "program": "dft", "known_error": "In our tests on ten faces, ionisation energies were on average 0.4 eV off in HSE06 and 0.8 in r²SCAN, and up to 1.1 and 1.7 too low (MgO), and seven faces' affinities 0.3 and 0.4 eV off on average, and up to 0.9 and 1.2; the surface energy is untested."}, "notes": ["The band edges are the crystal's own, and leave out the face's states in the gap.", "The cut leaves half of one plane on each side, and a face that ends in a whole plane can have very different values.", "The cut breaks 12.0 Ca–O (2.41 Å) bonds per nm², for the two new faces together.", "The slab is bare and stoichiometric. A learned potential (PET-OMat) chose its cut and starting positions, from which r²SCAN relaxed it, with its middle held. A reconstruction may have been missed.", "The values leave out spin–orbit coupling.", "The remaining notes are on the crystal's structure and ground state.", "The crystal lies 43 meV per atom above another structure of this formula, one from our own calculations in space group Pna2_1.", "The gap in r²SCAN is typically 20 to 30% too narrow, by our tests."], "structure": {"cell": {"a": 5.378, "c": 9.818}, "sites": [["Ca", "2b", 0, 0, 0], ["Zr", "2c", "1/3", "2/3", 0.25], ["Te", "2d", "2/3", "1/3", 0.25], ["O", "12i", 0.0247, 0.3799, 0.6407]], "relaxed_in": "r²SCAN", "starting_structure": "a calculated one from the Alexandria database", "slab": {"atoms": 108, "thickness_A": 29.5, "surface_cell": {"a": 5.38, "b": 9.32, "gamma": 90.0}}}, "values": {"surface_energy_J_per_m2": 0.76, "ionisation_energy_eV": 6.28, "electron_affinity_eV": 2.44, "ionisation_energy_hse06_eV": 7.1, "electron_affinity_hse06_eV": 2.13, "gap_at_face_eV": 3.64, "filled_surface_states_above_valence_top_eV": 0.2, "tensile_surface_stress_averaged_over_directions_N_per_m": -1.1, "outer_atoms_move_out_from_slab_middle_A": {"Ca": -0.62}}, "ground_state": {"method": "r²SCAN", "program": "dft", "energy_above_hull_meV_per_atom": 43, "magnetic_order": "none"}, "run_times": {"this_property": ["The learned potential PET-OMat, first guess at the structure, which DFT may not use (18 atoms): 12 s on 4 vCPUs (AMD EPYC).", "The learned potential PET-OMat, screening and relaxations of candidate slabs, 3 runs (at most 128 atoms): from 93 s (1 face) to 9.8 min (13 faces) on 16 vCPUs (Intel Xeon), summing to 14 min.", "r²SCAN relaxation in a fixed cell, 6 runs (cell with vacuum): from 50 s (72 atoms, 6 k-points, 6 steps) to 5.3 min (162 atoms, 4 k-points, 8 steps) on 16 vCPUs (Intel Xeon), summing to 13 min.", "r²SCAN single point, 11 runs: from 18 s (36 atoms, 36 k-points) to 2.6 min (108 atoms, 8 k-points, cell with vacuum) on 16 vCPUs (Intel Xeon), summing to 14 min.", "r²SCAN single point (18 atoms, 64 k-points): 22 s on 4 vCPUs (Intel Xeon).", "r²SCAN single point with band energies, 3 runs (cell with vacuum): from 2.3 min (108 atoms, 12 k-points, bands at 22 k-points) to 11 min (162 atoms, 6 k-points, bands at 12 k-points) on 16 vCPUs (Intel Xeon), summing to 17 min.", "r²SCAN single point with band energies, 2 runs (18 atoms, bands at 1 k-point): 10 s (32 k-points) and 12 s (48 k-points) on 4 vCPUs (Intel Xeon).", "HSE06 single point with band energies (18 atoms, 32 k-points, bands at 2 k-points): 28 s on 16 vCPUs (AMD EPYC).", "HSE06 single point, 3 runs (cell with vacuum): from 3.1 min (108 atoms, 2 k-points) to 4.8 min (72 atoms, 3 k-points) on 16 vCPUs (Intel Xeon), summing to 12 min.", "Together these used 19 vCPU-hours.", "These runs were for 3 cuts of its faces together."]}}